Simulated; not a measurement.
{"formula": "HfCu2", "space_group": "P6/mmm", "property": "orbital make-up of the electronic states", "method": {"name": "r²SCAN, with Löwdin's projections of the states", "program": "our DFT code", "known_error": "In our tests on 61 crystals, our DFT code and VASP agreed within 0.05 eV on a centre and 1 point on a share nine times in ten, but another choice of orbitals often changes a share by 10 to 60% of itself, and typically moves a centre by 0.1 eV, or by 0.3 for an early metal's d and 0.7 for a metal's p."}, "notes": ["Our DFT code projects the states on free atoms' orbitals, made orthogonal by Löwdin's method, and our own script averages over energy, so counts and shares are approximate.", "A shell's centre is the mean energy of the middle 80% of its filled states, over all its element's atoms, and its marks are the means around their 10% and 90% points. Its count includes its share of the bonds, so a formally empty shell has one too.", "Energies are from the Fermi level, and states are counted down to −12 eV, or −17 for Hf 5d. A shell may have gaps between its marks, so its centre is a mean and needn't be a level. Weight in a distant band can pull a mark far out, and the centre too.", "Densities of states are of both spins, and are converged to about 5%, except beside narrow peaks and in dips. Those at the Fermi level are averaged over about 0.1 eV, so beside a steep edge they take in its tail.", "The rest of the states lies in shells that aren't named, such as most elements' outer s, or in no orbital, as between the atoms. Most metals' empty p shells aren't projected on, so their neighbours' counts and shares take in part of that weight.", "These states are calculated without spin–orbit coupling, which would split Hf 5d."], "structure": {"cell": {"a": 4.233, "c": 2.859}, "sites": [["Hf", "1a", 0, 0, 0], ["Cu", "2d", "1/3", "2/3", 0.5]], "relaxed_in": "r²SCAN", "starting_structure": "a calculated one from the Alexandria database"}, "values": {"filled_shells": {"Hf 5d": {"electrons_per_atom": 3.4, "centre_eV": -2.45, "lower_mark_eV": -5.2, "upper_mark_eV": -0.4}, "Cu 3d": {"electrons_per_atom": 9.7, "centre_eV": -3.43, "lower_mark_eV": -4.5, "upper_mark_eV": -2.4}}, "states_at_the_fermi_level_per_eV_per_atom": 0.41, "mean_states_per_eV_per_atom_in_ranges_from_the_fermi_level": {"−1.5 to 0 eV": 0.56, "−0.3 to 0 eV": 0.4, "0 to 0.3 eV": 0.54, "0 to 1.5 eV": 0.58}, "shares_at_the_fermi_level_percent": {"Hf 5d": 65, "Cu 3d": 12, "the rest": 22}, "states_at_the_fermi_level_per_eV_per_atom_of_its_element": {"Hf 5d": 0.8, "Cu 3d": 0.075}}, "ground_state": {"method": "r²SCAN", "program": "our DFT code", "energy_above_hull_meV_per_atom": 42, "magnetic_order": "none"}, "notes_on_the_results": {"notes": ["Within 1.5 eV of the Fermi level the density of states, per eV and atom and averaged over about 0.1 eV, is highest (0.76) at −0.80 eV. Within 1.5 eV of the Fermi level it is lowest (0.30) at the upper end of that range."]}, "run_times": {"this_property": ["Our DFT code, r²SCAN single point with density of states (3 atoms, 1,200 k-points, 7,452-point k-mesh for the density of states): 20 s on 4 vCPUs (Intel Xeon)."]}}